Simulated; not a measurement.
{"formula": "TlRhF6", "space_group": "C2/m", "property": "one free layer's structure and bands, and the energy to peel it off the crystal", "method": {"name": "r²SCAN+rVV10, with HSE06 for the gap that is marked so", "program": "dft", "known_error": "In our tests its exfoliation energies lay within the wide scatter of measurements for three crystals and 35% under the one measurement for a fourth, the gaps of 11 monolayers were on average a fifth narrower than tunnelling spectra give on a substrate (which itself narrows them), and the ionisation energies of three dichalcogenides were within 0.15 eV of the usual values on a substrate, so that with the narrow gaps their affinities came out 0.4 to 0.6 eV too large, while wide-gap BN's ionisation energy was 1.5 eV too small. Those tests were all without HSE06."}, "notes": ["Here k is in the reciprocal vectors of the layer's cell.", "The layer's other figures leave out spin–orbit coupling.", "The shortest contact between the crystal's layers is F–F.", "The layer was relaxed with about 14 Å of vacuum between its images, keeping its symmetry, and wasn't tested for distortions or unstable vibrations. Its cell is converged to about 0.3% by its stress, with any steps made between relaxations in fixed cells.", "The space group and the ground state are the bulk crystal's, as are the sizes of the errors in the later notes, though their warnings about the method hold for the layer too.", "The remaining notes are on the crystal's structure and ground state.", "In our tests on compounds of Rh, Ir, Pd, Pt or Au with oxygen or a halogen, the gap in r²SCAN+rVV10 was typically 30 to 50% narrower than HSE06's, which may itself be too wide."], "caution": "Some of these results are doubtful; see the notes after them.", "values": {"exfoliation_energy_meV_per_Å2": 22.1, "exfoliation_energy_meV_per_atom": 74, "layer_band_gap_eV": 1.36, "layer_gap_is_direct": null, "layer_least_direct_gap_eV": 1.41, "layer_least_direct_gap_at": "k = (0.5, −0.5)", "layer_band_gap_hse06_eV": 2.91, "layer_band_gap_with_spin_orbit_eV": 1.35, "layer_ionisation_energy_eV": 7.43, "layer_electron_affinity_eV": 6.07, "layer_magnetic_order": "none", "layer_thickness_between_outermost_nuclei_Å": 2.57, "layer_strain_when_freed_percent": {"least": -1.7, "greatest": 3.0}, "layer_spacing_in_the_crystal_Å": 3.96, "shortest_contact_between_layers_Å": 2.72}, "structure": {"free_layer": {"layer_group_in_its_standard_setting": "cmmm", "cell": {"a": 5.285, "b": 5.285, "gamma": 103.74}, "columns": ["element", "x", "y", "height_Å"], "atoms": [["Tl", 0.0, 0.0, 0.0], ["Rh", 0.5, 0.5, 0.0], ["F", 0.2722, 0.2722, -1.286], ["F", 0.7278, 0.7278, -1.286], ["F", 0.2628, 0.7372, 0.0], ["F", 0.7372, 0.2628, 0.0], ["F", 0.2722, 0.2722, 1.286], ["F", 0.7278, 0.7278, 1.286]], "relaxed_in": "r²SCAN+rVV10"}, "bulk_crystal": {"cell": {"a": 5.317, "b": 7.925, "c": 5.15, "beta": 101.93}, "sites": [["Tl", "2a", 0, 0, 0], ["Rh", "2d", 0, 0.5, 0.5], ["F", "4i", 0.2138, 0, 0.6866], ["F", "8j", 0.1981, 0.3397, 0.7549]], "relaxed_in": "r²SCAN+rVV10", "starting_structure": "a calculated one from the Alexandria database"}}, "ground_state": {"method": "r²SCAN+rVV10", "program": "dft", "energy_above_hull_meV_per_atom": 72, "magnetic_order": "none"}, "notes_on_the_results": {"notes": ["The layer's gap comes out indirect, with its valence top at Γ and its conduction bottom at k = (0.5, −0.5), but by under 0.1 eV, too little for the method to settle.", "In HSE06, by the DFT code, at the same positions and without spin–orbit coupling, the layer's gap is 2.91 eV, direct or nearly so. The crystal's gap in HSE06 is 2.65 eV.", "In the DFT code's r²SCAN+rVV10, the layer's gap is 1.35 eV with spin–orbit coupling and 1.36 eV without."]}, "run_times": {"this_property": ["r²SCAN+rVV10 single point, 12 runs (8 atoms): from 8 s to 19 s (both of those: 175 k-points) on 4 vCPUs (Intel Xeon), summing to 2.4 min.", "r²SCAN+rVV10 relaxation in a fixed cell, 6 runs (8 atoms, 25 k-points, cell with vacuum): from 7 s (5 steps) to 12 s (4 steps) on 16 vCPUs (Intel Xeon), summing to 59 s.", "r²SCAN+rVV10 single point with band energies, 2 runs (8 atoms, bands at 40 k-points, cell with vacuum): 10 s (25 k-points) and 13 s (24 k-points) on 16 vCPUs (Intel Xeon).", "r²SCAN+rVV10 single point with band energies, 2 runs (8 atoms, bands at 23 k-points, cell with vacuum): 15 s (24 k-points) and 26 s (25 k-points) on 4 vCPUs (Intel Xeon).", "HSE06 single point with band energies (8 atoms, 50 k-points, bands at 2 k-points, cell with vacuum): 11 s on 32 vCPUs (Intel Xeon).", "HSE06 single point with band energies (8 atoms, 180 k-points, bands at 2 k-points): 29 s on 16 vCPUs (Intel Xeon).", "r²SCAN+rVV10+SOC single point with band energies (8 atoms, 16 k-points, bands at 12 k-points, cell with vacuum): 17 s on 16 vCPUs (Intel Xeon).", "Together these used 52 vCPU-minutes."]}}